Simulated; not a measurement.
{"material": "C49-TiSi₂ on N-terminated diamond(111)", "family": "contacts to diamond", "design": {"semiconductor": "diamond", "face": "(111)", "contact": "C49-TiSi2", "termination": "N"}, "name": "C49-TiSi₂ on N-terminated diamond(111)", "semiconductor": "diamond", "semiconductor_face": "(111)", "contact": "C49-TiSi2", "contact_structure": "C49", "contact_space_group": "Cmcm", "spin": "none, so any magnetic order is left out", "terminating_element": "N", "segregated_element": null, "method": "Periodic cells of alternating semiconductor and contact, each with two interfaces and its own orientation of the contact, which takes the strain. The learned potential PET-MAD chose each cell's endings and arrangement. Our DFT code then relaxed all but the semiconductor's middle in r²SCAN (PAW, 480 eV). A barrier joins r²SCAN's Fermi level to the bulk's HSE06 band edges through the electrostatic potential in that middle, with spin–orbit coupling in the valence edge. It and the interface energy are means of the cell's two interfaces. The interface energy is against the bulk semiconductor and the strained contact, whose strain energy is the learned potential's, at the chemical potentials given, which are in the middle of any range that is left free, and against the pure element for any added atoms. That with no reservoir has each cell at the potentials that favour it least, of those that the two crystals allow. A relaxation has settled once its forces are under 0.12 eV/Å and the next step promises under 0.03 eV, or once they are under 0.35 eV/Å and two steps have gained under 0.03 eV.", "check_against_measurements": {"summary": "This method failed its comparison with measurements on such contacts. Against published hole barriers of 38 contacts on bare or terminated diamond, it was 0.62 eV off (root mean square), and 0.31 eV too high on average. The difference between two contacts or terminations was 0.66 eV off, which ties with the 0.67 eV of predicting none. Compounds and interface energies are unchecked. That comparison came before terminated faces were made to keep their order, and a rerun of most of those cases was no better. The calculated gap is 5.30 eV, against a measured 5.47 (as quoted by Baumann and Nemanich, Journal of Applied Physics 83, 2072, 1998). So these values are this method's, and aren't known to be a real contact's.", "properties": {}}, "notes": ["every interface is clean and at 0 K; the search lets the outer 3 to 4 Å of each crystal mix, which for a reactive metal can take up most or all of the contact, as that may be only 11 Å thick", "the search is short and can miss the lowest arrangement, and the barriers have no image lowering or band bending", "the k-mesh is shifted to leave out the zone's centre, so states at a band's very edge aren't sampled; a negative barrier means that the Fermi level lies in the band, and its size is rough", "VASP supplied the band edges' small steps from the k-mesh to the true extrema, and the spin–orbit shift", "each face has one terminating atom for each of its outer atoms, and the search favoured arrangements that keep that layer on it under the contact"], "caution": "Some of these results are doubtful; see the notes after them.", "electron_barrier_eV": 1.91, "hole_barrier_eV": 3.39, "hse06_band_gap_eV": 5.3, "interface_energy_J_per_m2": 4.18, "interface_energy_with_no_reservoir_J_per_m2": 4.67, "values_are": "means over the cells", "cells_without_a_result": 0, "barrier_standard_error_eV": 0.48, "barrier_standard_error_is": "from the difference between a cell's two interfaces", "chemical_potentials_against_the_elements_eV": {"C": 0.0, "Ti": -0.83, "Si": -0.41}, "cells": [{"contact_face": "(021)", "contact_strains_percent": [-2.2, -6.3], "area_angstrom2": 49.4, "formula": "C171N18Si32Ti20", "electron_barrier_eV": 2.19, "hole_barrier_eV": 3.1, "interface_energy_J_per_m2": 4.05, "rough_electron_barriers_at_the_semiconductors_upper_and_lower_faces_from_the_field_in_its_middle_eV": [3.09, 1.3], "k_mesh": [4, 4, 1], "largest_force_eV_per_angstrom": 1.734, "relaxation_settled": false, "thickest_mixed_layer_angstrom": 0.0, "contact_atoms": 52, "contact_atoms_over_3.6_angstrom_from_the_semiconductors": 43, "structure_from_the_learned_potential": {"lattice_angstrom": [[-1.259, 6.541, 0.0], [-7.553, 0.0, 0.0], [2.524, 1.419, 37.297]], "species": ["Ti", "Ti", "Si", "Si", "Si", "Si", "Si", "Si", "Si", "Si", "Ti", "Ti", "Ti", "Ti", "N", "N", "N", "N", "N", "N", "N", "N", "N", "C", "C", "C", "C", "C", "C", "C", "C", "C", "C", "C", "C", "C", "C", "C", "C", "C", "C", "C", "C", "C", "C", "C", "C", "C", "C", "C", "C", "C", "C", "C", "C", "C", "C", "C", "C", "C", "C", "C", "C", "C", "C", "C", "C", "C", "C", "C", "C", "C", "C", "C", "C", "C", "C", "C", "C", "C", "C", "C", "C", "C", "C", "C", "C", "C", "C", "C", "C", "C", "C", "C", "C", "C", "C", "C", "C", "C", "C", "C", "C", "C", "C", "C", "C", "C", "C", "C", "C", "C", "C", "C", "C", "C", "C", "C", "C", "C", "C", "C", "C", "C", "C", "C", "C", "C", "C", "C", "C", "C", "C", "C", "C", "C", "C", "C", "C", "C", "C", "C", "C", "C", "C", "C", "C", "C", "C", "C", "C", "C", "C", "C", "C", "C", "C", "C", "C", "C", "C", "C", "C", "C", "C", "C", "C", "C", "C", "C", "C", "C", "C", "C", "C", "C", "C", "C", "C", "C", "C", "C", "C", "C", "C", "C", "C", "C", "C", "C", "C", "C", "C", "C", "N", "N", "N", "N", "N", "N", "N", "N", "N", "Si", "Ti", "Ti", "Ti", "Ti", "Si", "Si", "Si", "Si", "Si", "Si", "Si", "Ti", "Ti", "Ti", "Ti", "Si", "Si", "Si", "Si", "Si", "Si", "Si", "Si", "Ti", "Ti", "Ti", "Ti", "Si", "Si", "Si", "Si", "Si", "Si", "Si", "Si", "Ti", "Ti"], "cartesian_positions_angstrom": [[-7.174, 0.941, -15.789], [-7.806, 4.208, -15.784], [-5.354, 4.757, -15.133], [-4.718, 1.485, -15.118], [-2.47, 5.454, -14.739], [-1.846, 2.115, -14.684], [-7.933, 5.916, -13.791], [-7.322, 2.603, -13.777], [-4.192, 3.301, -13.628], [-4.782, 6.556, -13.618], [-1.816, 3.928, -12.938], [-1.142, 0.569, -12.761], [-6.196, 4.553, -12.711], [-5.545, 1.305, -12.687], [-2.496, 4.355, -10.559], [-7.532, 4.359, -10.542], [-1.267, 2.171, -10.519], [-6.267, 2.174, -10.522], [-5.049, 4.379, -10.539], [-2.498, 0.017, -10.522], [-5.047, 0.011, -10.511], [-3.784, 2.177, -10.496], [-0.016, 0.018, -10.494], [-3.769, 5.1, -10.034], [-7.544, 2.898, -10.014], [-1.25, 5.091, -10.004], [-2.523, 2.908, -9.992], [-3.776, 0.742, -9.986], [-5.023, 2.914, -9.973], [-6.287, 5.096, -9.977], [-6.295, 0.733, -9.968], [-1.266, 0.729, -9.952], [-3.774, 5.086, -8.488], [-1.258, 5.09, -8.474], [-7.552, 2.902, -8.476], [-2.514, 2.906, -8.472], [-5.03, 2.91, -8.46], [-3.775, 0.732, -8.468], [-6.292, 5.095, -8.465], [-6.298, 0.721, -8.459], [-1.252, 0.733, -8.45], [-2.519, 5.813, -7.961], [-3.77, 3.638, -7.963], [-1.257, 3.637, -7.967], [-6.294, 3.637, -7.962], [-5.031, 5.823, -7.967], [-5.039, 1.452, -7.957], [-2.515, 1.454, -7.952], [-7.551, 5.81, -7.955], [-7.546, 1.455, -7.943], [-3.779, 3.629, -6.416], [-6.288, 3.634, -6.415], [-1.254, 3.64, -6.416], [-2.517, 5.813, -6.412], [-5.035, 5.807, -6.421], [-5.031, 1.457, -6.415], [-2.514, 1.451, -6.41], [-7.553, 1.457, -6.405], [-7.554, 5.809, -6.411], [-2.521, 4.356, -5.905], [-6.292, 2.18, -5.901], [-5.032, 0.001, -5.907], [0.002, 0.001, -5.902], [-1.258, 2.186, -5.907], [-5.029, 4.361, -5.898], [-2.523, -0.004, -5.902], [-7.546, 4.357, -5.9], [-3.77, 2.176, -5.9], [-6.293, 2.175, -4.359], [-2.512, 4.365, -4.362], [-1.259, 2.184, -4.365], [0.002, -0.005, -4.361], [-6.294, 6.536, -4.364], [-5.032, 4.361, -4.358], [-2.514, -0.008, -4.36], [-3.776, 2.177, -4.36], [-7.551, 4.362, -4.361], [-5.033, 2.907, -3.85], [-6.291, 5.084, -3.85], [-6.292, 0.72, -3.849], [-2.519, 2.911, -3.852], [-3.772, 5.081, -3.847], [-3.775, 0.721, -3.854], [-7.551, 2.909, -3.85], [-1.254, 5.085, -3.848], [-1.256, 0.727, -3.853], [-5.036, 2.907, -2.313], [-6.294, 5.088, -2.313], [-6.294, 0.727, -2.313], [-2.518, 2.907, -2.313], [-3.777, 5.088, -2.313], [-3.777, 0.727, -2.313], [-7.553, 2.907, -2.313], [-1.259, 5.088, -2.313], [-1.259, 0.727, -2.313], [-3.777, 3.634, -1.799], [-5.036, 5.814, -1.799], [-5.036, 1.454, -1.799], [-1.259, 3.634, -1.799], [-2.518, 5.814, -1.799], [-2.518, 1.454, -1.799], [-6.294, 3.634, -1.799], [-7.553, 5.814, -1.799], [-7.553, 1.454, -1.799], [-3.777, 3.634, -0.257], [-5.036, 5.814, -0.257], [-5.036, 1.454, -0.257], [-1.259, 3.634, -0.257], [-2.518, 5.814, -0.257], [-2.518, 1.454, -0.257], [-6.294, 3.634, -0.257], [-7.553, 5.814, -0.257], [-7.553, 1.454, -0.257], [-2.518, 4.361, 0.257], [-3.777, 6.541, 0.257], [-3.777, 2.18, 0.257], [-7.553, 4.361, 0.257], [-1.259, 6.541, 0.257], [-1.259, 2.18, 0.257], [-5.036, 4.361, 0.257], [-6.294, 6.541, 0.257], [-6.294, 2.18, 0.257], [-2.518, 4.361, 1.799], [-3.777, 6.541, 1.799], [-3.777, 2.18, 1.799], [-7.553, 4.361, 1.799], [-1.259, 6.541, 1.799], [-1.259, 2.18, 1.799], [-5.036, 4.361, 1.799], [-6.294, 6.541, 1.799], [-6.294, 2.18, 1.799], [-1.259, 5.088, 2.313], [-1.259, 0.727, 2.313], [-2.518, 2.907, 2.313], [-6.294, 5.088, 2.313], [-6.294, 0.727, 2.313], [-7.553, 2.907, 2.313], [-3.777, 5.088, 2.313], [-3.777, 0.727, 2.313], [-5.036, 2.907, 2.313], [-1.258, 5.093, 3.852], [-1.26, 0.722, 3.848], [-2.518, 2.903, 3.857], [-6.294, 5.087, 3.843], [-6.293, 0.733, 3.844], [-7.554, 2.907, 3.843], [-3.775, 5.087, 3.864], [-3.776, 0.726, 3.854], [-5.027, 2.91, 3.85], [-7.56, 1.45, 4.35], [-6.29, 3.637, 4.352], [-5.03, 1.458, 4.37], [-7.549, 5.824, 4.361], [-1.263, 3.636, 4.357], [-2.52, 1.443, 4.365], [-3.77, 3.634, 4.379], [-5.036, 5.81, 4.37], [-2.515, 5.814, 4.371], [-7.56, 1.454, 5.875], [-6.293, 3.641, 5.875], [-7.549, 5.828, 5.898], [-1.26, 3.631, 5.895], [-5.026, 1.458, 5.911], [-2.519, 1.44, 5.913], [-5.02, 5.81, 5.924], [-2.507, 5.813, 5.928], [-3.766, 3.638, 5.939], [-6.312, 2.193, 6.357], [-7.551, 4.365, 6.378], [-1.27, 2.161, 6.4], [-7.543, 0.018, 6.419], [-5.017, 0.006, 6.421], [-5.042, 4.353, 6.436], [-3.76, 2.184, 6.453], [-3.765, 6.526, 6.462], [-2.497, 4.366, 6.452], [-6.322, 2.2, 7.839], [-7.543, 4.364, 7.879], [-1.269, 2.155, 7.912], [-5.017, 0.025, 7.959], [-7.515, 0.023, 7.972], [-5.06, 4.338, 8.003], [-2.484, 4.366, 8.021], [-3.761, 2.178, 8.033], [-3.763, 6.495, 8.043], [-7.623, 2.914, 8.403], [-6.252, 0.815, 8.413], [-5.104, 2.856, 8.446], [-6.336, 5.107, 8.463], [-1.124, 5.14, 8.475], [-2.442, 2.921, 8.513], [-1.236, 0.664, 8.533], [-3.75, 0.713, 8.548], [-3.803, 5.002, 8.567], [-6.069, 1.261, 9.824], [-5.434, 2.57, 9.823], [-8.029, 2.921, 9.824], [-6.712, 5.147, 9.899], [-8.106, 5.252, 9.91], [-1.962, 2.992, 9.956], [-3.716, 0.75, 9.98], [-3.913, 4.758, 9.986], [-1.17, 0.473, 10.058], [-7.543, 1.554, 10.712], [-2.195, 5.035, 10.928], [-5.305, 4.016, 11.103], [-2.577, 1.36, 11.239], [-5.134, 0.195, 11.322], [-7.641, 4.785, 12.743], [-6.828, 2.273, 12.786], [-4.547, 5.734, 12.839], [-4.208, 2.57, 12.923], [-1.818, 3.085, 13.505], [-2.377, 6.227, 13.474], [-5.814, 0.32, 13.985], [-3.347, 0.948, 14.709], [-3.923, 4.239, 14.834], [-7.814, 1.587, 15.048], [-8.45, 4.936, 15.146], [-5.418, 2.258, 15.638], [-5.99, 5.428, 15.679], [-2.302, 2.849, 16.013], [-2.978, 6.177, 16.037], [-7.735, 3.336, 16.885], [-7.195, 0.102, 16.968], [-4.856, 4.004, 17.278], [-4.251, 0.752, 17.213], [-2.428, 4.56, 17.967], [-1.805, 1.294, 17.992], [-6.21, 2.0, 18.284], [-6.852, 5.273, 18.261], [-3.8, 2.548, 18.936], [-4.444, 5.83, 18.936], [-0.79, 3.227, 19.243], [-1.445, 6.481, 19.283], [-6.274, 3.704, 20.212], [-5.634, 0.432, 20.193], [-3.287, 4.364, 20.497], [-2.665, 1.092, 20.508], [-8.394, 4.917, 21.159], [-7.781, 1.657, 21.138]]}, "structure_relaxed_in_r2scan": {"lattice_angstrom": [[-1.259, 6.541, 0.0], [-7.553, 0.0, 0.0], [2.467, 1.297, 37.66]], "species": ["Ti", "Ti", "Si", "Si", "Si", "Si", "Si", "Si", "Si", "Si", "Ti", "Ti", "Ti", "Ti", "N", "N", "N", "N", "N", "N", "N", "N", "N", "C", "C", "C", "C", "C", "C", "C", "C", "C", "C", "C", "C", "C", "C", "C", "C", "C", "C", "C", "C", "C", "C", "C", "C", "C", "C", "C", "C", "C", "C", "C", "C", "C", "C", "C", "C", "C", "C", "C", "C", "C", "C", "C", "C", "C", "C", "C", "C", "C", "C", "C", "C", "C", "C", "C", "C", "C", "C", "C", "C", "C", "C", "C", "C", "C", "C", "C", "C", "C", "C", "C", "C", "C", "C", "C", "C", "C", "C", "C", "C", "C", "C", "C", "C", "C", "C", "C", "C", "C", "C", "C", "C", "C", "C", "C", "C", "C", "C", "C", "C", "C", "C", "C", "C", "C", "C", "C", "C", "C", "C", "C", "C", "C", "C", "C", "C", "C", "C", "C", "C", "C", "C", "C", "C", "C", "C", "C", "C", "C", "C", "C", "C", "C", "C", "C", "C", "C", "C", "C", "C", "C", "C", "C", "C", "C", "C", "C", "C", "C", "C", "C", "C", "C", "C", "C", "C", "C", "C", "C", "C", "C", "C", "C", "C", "C", "C", "C", "C", "C", "C", "C", "N", "N", "N", "N", "N", "N", "N", "N", "N", "Si", "Ti", "Ti", "Ti", "Ti", "Si", "Si", "Si", "Si", "Si", "Si", "Si", "Ti", "Ti", "Ti", "Ti", "Si", "Si", "Si", "Si", "Si", "Si", "Si", "Si", "Ti", "Ti", "Ti", "Ti", "Si", "Si", "Si", "Si", "Si", "Si", "Si", "Si", "Ti", "Ti"], "cartesian_positions_angstrom": [[-7.193, 1.064, -16.028], [-7.818, 4.316, -16.051], [-5.353, 4.876, -15.393], [-4.742, 1.594, -15.402], [-2.433, 5.556, -15.079], [-1.839, 2.272, -14.969], [-7.89, 5.989, -14.064], [-7.368, 2.755, -13.937], [-4.16, 3.37, -13.894], [-4.763, 6.677, -13.869], [-1.888, 4.124, -13.196], [-1.125, 0.62, -13.168], [-6.076, 4.67, -12.982], [-5.562, 1.433, -12.998], [-2.488, 4.521, -10.669], [-7.552, 4.393, -10.548], [-1.278, 2.124, -10.508], [-6.284, 2.159, -10.532], [-5.047, 4.394, -10.577], [-2.52, 0.018, -10.534], [-5.044, -0.013, -10.523], [-3.759, 2.159, -10.501], [0.016, 0.04, -10.52], [-3.73, 5.142, -10.067], [-7.566, 2.897, -10.038], [-1.285, 5.137, -10.06], [-2.522, 2.744, -9.983], [-3.739, 0.761, -9.987], [-5.019, 2.902, -10.034], [-6.314, 5.115, -10.004], [-6.281, 0.73, -9.996], [-1.27, 0.726, -9.984], [-3.764, 5.078, -8.504], [-1.264, 5.095, -8.509], [-7.542, 2.913, -8.493], [-2.51, 2.88, -8.48], [-5.042, 2.921, -8.493], [-3.782, 0.734, -8.459], [-6.296, 5.101, -8.476], [-6.295, 0.741, -8.472], [-1.252, 0.735, -8.457], [-2.516, 5.813, -7.976], [-3.769, 3.626, -7.98], [-1.255, 3.642, -7.983], [-6.292, 3.65, -7.961], [-5.023, 5.812, -7.975], [-5.041, 1.466, -7.954], [-2.516, 1.445, -7.934], [-7.56, 5.822, -7.976], [-7.548, 1.466, -7.946], [-3.769, 3.636, -6.428], [-6.298, 3.646, -6.414], [-1.258, 3.64, -6.429], [-2.52, 5.816, -6.429], [-5.036, 5.812, -6.426], [-5.039, 1.461, -6.414], [-2.514, 1.454, -6.403], [-7.552, 1.462, -6.407], [-7.559, 5.827, -6.435], [-2.515, 4.367, -5.906], [-6.293, 2.191, -5.903], [-5.037, 0.002, -5.908], [-0.004, 0.003, -5.898], [-1.259, 2.188, -5.902], [-5.028, 4.36, -5.907], [-2.519, 0.001, -5.905], [-7.559, 4.378, -5.908], [-3.775, 2.18, -5.91], [-6.294, 2.186, -4.363], [-2.518, 4.36, -4.361], [-1.259, 2.181, -4.364], [0.001, 0.002, -4.357], [-6.293, 6.544, -4.367], [-5.032, 4.364, -4.363], [-2.522, -0.0, -4.366], [-3.78, 2.183, -4.372], [-7.549, 4.366, -4.363], [-5.034, 2.911, -3.854], [-6.289, 5.092, -3.855], [-6.291, 0.732, -3.855], [-2.52, 2.906, -3.855], [-3.775, 5.091, -3.853], [-3.778, 0.73, -3.854], [-7.555, 2.911, -3.854], [-1.258, 5.087, -3.855], [-1.262, 0.725, -3.854], [-5.036, 2.907, -2.313], [-6.294, 5.088, -2.313], [-6.294, 0.727, -2.313], [-2.518, 2.907, -2.313], [-3.777, 5.088, -2.313], [-3.777, 0.727, -2.313], [-7.553, 2.907, -2.313], [-1.259, 5.088, -2.313], [-1.259, 0.727, -2.313], [-3.777, 3.634, -1.799], [-5.036, 5.814, -1.799], [-5.036, 1.454, -1.799], [-1.259, 3.634, -1.799], [-2.518, 5.814, -1.799], [-2.518, 1.454, -1.799], [-6.294, 3.634, -1.799], [-7.553, 5.814, -1.799], [-7.553, 1.454, -1.799], [-3.777, 3.634, -0.257], [-5.036, 5.814, -0.257], [-5.036, 1.454, -0.257], [-1.259, 3.634, -0.257], [-2.518, 5.814, -0.257], [-2.518, 1.454, -0.257], [-6.294, 3.634, -0.257], [-7.553, 5.814, -0.257], [-7.553, 1.454, -0.257], [-2.518, 4.361, 0.257], [-3.777, 6.541, 0.257], [-3.777, 2.18, 0.257], [-7.553, 4.361, 0.257], [-1.259, 6.541, 0.257], [-1.259, 2.18, 0.257], [-5.036, 4.361, 0.257], [-6.294, 6.541, 0.257], [-6.294, 2.18, 0.257], [-2.518, 4.361, 1.799], [-3.777, 6.541, 1.799], [-3.777, 2.18, 1.799], [-7.553, 4.361, 1.799], [-1.259, 6.541, 1.799], [-1.259, 2.18, 1.799], [-5.036, 4.361, 1.799], [-6.294, 6.541, 1.799], [-6.294, 2.18, 1.799], [-1.259, 5.088, 2.313], [-1.259, 0.727, 2.313], [-2.518, 2.907, 2.313], [-6.294, 5.088, 2.313], [-6.294, 0.727, 2.313], [-7.553, 2.907, 2.313], [-3.777, 5.088, 2.313], [-3.777, 0.727, 2.313], [-5.036, 2.907, 2.313], [-1.264, 5.092, 3.856], [-1.262, 0.727, 3.849], [-2.523, 2.906, 3.86], [-6.295, 5.09, 3.849], [-6.302, 0.728, 3.849], [-7.56, 2.908, 3.852], [-3.779, 5.094, 3.863], [-3.781, 0.729, 3.857], [-5.03, 2.914, 3.855], [-7.562, 1.45, 4.356], [-6.293, 3.639, 4.353], [-5.039, 1.459, 4.363], [-7.552, 5.82, 4.355], [-1.268, 3.638, 4.366], [-2.524, 1.446, 4.369], [-3.774, 3.642, 4.381], [-5.038, 5.815, 4.372], [-2.52, 5.82, 4.375], [-7.56, 1.449, 5.88], [-6.302, 3.64, 5.879], [-7.549, 5.826, 5.891], [-1.27, 3.628, 5.903], [-5.041, 1.459, 5.909], [-2.527, 1.442, 5.916], [-5.042, 5.817, 5.923], [-2.517, 5.815, 5.93], [-3.779, 3.641, 5.944], [-6.319, 2.194, 6.376], [-7.559, 4.367, 6.381], [-1.272, 2.156, 6.399], [-7.545, 0.008, 6.422], [-5.03, 0.011, 6.435], [-5.056, 4.362, 6.437], [-3.77, 2.181, 6.448], [-3.782, 6.524, 6.455], [-2.508, 4.37, 6.455], [-6.332, 2.201, 7.865], [-7.559, 4.364, 7.885], [-1.282, 2.138, 7.911], [-5.026, 0.026, 7.98], [-7.528, 0.028, 7.976], [-5.072, 4.34, 8.008], [-2.492, 4.351, 8.03], [-3.757, 2.172, 8.031], [-3.777, 6.499, 8.032], [-7.64, 2.91, 8.409], [-6.264, 0.811, 8.435], [-5.094, 2.857, 8.456], [-6.352, 5.108, 8.476], [-1.148, 5.138, 8.479], [-2.442, 2.906, 8.526], [-1.254, 0.652, 8.541], [-3.75, 0.717, 8.581], [-3.811, 5.008, 8.568], [-6.089, 1.258, 9.839], [-5.416, 2.567, 9.823], [-8.027, 2.895, 9.822], [-6.742, 5.166, 9.919], [-8.157, 5.244, 9.903], [-1.961, 2.997, 9.964], [-3.706, 0.757, 10.019], [-3.954, 4.778, 9.988], [-1.188, 0.455, 10.03], [-7.57, 1.512, 10.733], [-2.251, 4.992, 10.872], [-5.42, 4.027, 11.075], [-2.54, 1.362, 11.304], [-5.072, 0.35, 11.397], [-7.782, 4.827, 12.763], [-7.096, 2.287, 12.822], [-4.685, 5.655, 12.92], [-4.158, 2.7, 12.895], [-1.92, 3.107, 13.635], [-2.512, 6.194, 13.553], [-5.952, 0.337, 14.012], [-3.478, 0.95, 14.759], [-4.042, 4.23, 14.941], [-7.962, 1.565, 15.115], [-8.566, 4.934, 15.21], [-5.561, 2.251, 15.727], [-6.123, 5.441, 15.765], [-2.45, 2.83, 16.128], [-3.12, 6.171, 16.144], [-7.873, 3.321, 16.989], [-7.314, 0.086, 17.052], [-4.954, 3.998, 17.366], [-4.34, 0.75, 17.298], [-2.518, 4.553, 18.058], [-1.887, 1.292, 18.087], [-6.307, 1.997, 18.371], [-6.947, 5.268, 18.353], [-3.891, 2.547, 19.028], [-4.528, 5.83, 19.023], [-0.877, 3.222, 19.338], [-1.519, 6.487, 19.369], [-6.34, 3.695, 20.296], [-5.685, 0.43, 20.256], [-3.351, 4.363, 20.602], [-2.726, 1.084, 20.603], [-8.456, 4.917, 21.23], [-7.835, 1.658, 21.226]]}}, {"contact_face": "(021)", "contact_strains_percent": [-2.2, -6.3], "area_angstrom2": 49.4, "formula": "C144N18Si32Ti20", "electron_barrier_eV": 1.69, "hole_barrier_eV": 3.61, "interface_energy_J_per_m2": 4.59, "k_mesh": [4, 4, 1], "largest_force_eV_per_angstrom": 1.486, "relaxation_settled": false, "thickest_mixed_layer_angstrom": 0.0, "contact_atoms": 52, "contact_atoms_over_3.6_angstrom_from_the_semiconductors": 44, "structure_from_the_learned_potential": {"lattice_angstrom": [[-1.259, 6.541, 0.0], [-7.553, 0.0, 0.0], [-3.69, 2.636, 34.281]], "species": ["Ti", "Ti", "Si", "Si", "Si", "Si", "Si", "Si", "Si", "Si", "Ti", "Ti", "Ti", "Ti", "N", "N", "N", "N", "N", "N", "N", "N", "N", "C", "C", "C", "C", "C", "C", "C", "C", "C", "C", "C", "C", "C", "C", "C", "C", "C", "C", "C", "C", "C", "C", "C", "C", "C", "C", "C", "C", "C", "C", "C", "C", "C", "C", "C", "C", "C", "C", "C", "C", "C", "C", "C", "C", "C", "C", "C", "C", "C", "C", "C", "C", "C", "C", "C", "C", "C", "C", "C", "C", "C", "C", "C", "C", "C", "C", "C", "C", "C", "C", "C", "C", "C", "C", "C", "C", "C", "C", "C", "C", "C", "C", "C", "C", "C", "C", "C", "C", "C", "C", "C", "C", "C", "C", "C", "C", "C", "C", "C", "C", "C", "C", "C", "C", "C", "C", "C", "C", "C", "C", "C", "C", "C", "C", "C", "C", "C", "C", "C", "C", "C", "C", "C", "C", "C", "C", "C", "C", "C", "C", "C", "C", "C", "C", "C", "C", "C", "C", "C", "C", "C", "C", "C", "C", "N", "N", "N", "N", "N", "N", "N", "N", "N", "Ti", "Ti", "Ti", "Ti", "Si", "Si", "Si", "Si", "Si", "Si", "Si", "Si", "Ti", "Ti", "Ti", "Ti", "Si", "Si", "Si", "Si", "Si", "Si", "Si", "Si", "Ti", "Ti", "Ti", "Ti", "Si", "Si", "Si", "Si", "Si", "Si", "Si", "Si", "Ti", "Ti"], "cartesian_positions_angstrom": [[-8.209, 6.35, -13.757], [-7.581, 3.084, -13.74], [-2.484, 2.53, -13.088], [-3.111, 5.808, -13.052], [-5.375, 1.868, -12.701], [-5.981, 5.149, -12.638], [-7.468, 1.36, -11.758], [-8.064, 4.711, -11.73], [-3.663, 3.983, -11.58], [-3.03, 0.738, -11.561], [-6.042, 3.357, -10.834], [-5.428, 0.213, -10.803], [-1.625, 2.758, -10.708], [-2.299, 5.952, -10.586], [-5.058, 2.917, -8.493], [-2.508, 2.896, -8.494], [-7.554, 2.913, -8.485], [-6.29, 5.101, -8.48], [-6.283, 0.713, -8.484], [-1.254, 0.707, -8.476], [-1.281, 5.1, -8.456], [-3.761, 5.11, -8.461], [-3.797, 0.726, -8.463], [-3.78, 3.645, -7.977], [-7.55, 1.45, -7.961], [-2.528, 1.446, -7.952], [-7.551, 5.815, -7.933], [-5.031, 5.831, -7.936], [-6.291, 3.651, -7.937], [-1.264, 3.637, -7.937], [-5.035, 1.451, -7.933], [-2.525, 5.812, -7.892], [-3.775, 3.63, -6.435], [-2.52, 1.45, -6.426], [-7.555, 5.812, -6.413], [-6.298, 3.637, -6.417], [-5.036, 5.814, -6.416], [-7.55, 1.454, -6.427], [-1.262, 3.632, -6.419], [-5.042, 1.461, -6.417], [-2.518, 5.818, -6.396], [-1.262, 2.177, -5.917], [-5.035, 4.36, -5.911], [-6.297, 2.185, -5.907], [-7.557, 4.36, -5.907], [-2.52, 4.359, -5.905], [-3.778, 2.18, -5.911], [-6.297, 6.541, -5.906], [-2.52, 0.001, -5.903], [-7.552, 0.002, -5.903], [-1.261, 2.181, -4.369], [-5.035, 4.362, -4.362], [-6.296, 2.182, -4.362], [-7.55, 0.003, -4.36], [-3.777, 2.182, -4.363], [-7.555, 4.361, -4.362], [-2.518, 4.363, -4.364], [-2.52, 0.003, -4.363], [-5.036, 0.001, -4.36], [-5.034, 2.91, -3.853], [-6.296, 5.088, -3.854], [-6.295, 0.728, -3.852], [-2.52, 2.911, -3.853], [-3.776, 5.089, -3.85], [-3.777, 0.728, -3.854], [-7.556, 2.906, -3.851], [-1.26, 5.09, -3.851], [-1.258, 0.728, -3.854], [-5.036, 2.907, -2.313], [-6.294, 5.088, -2.313], [-6.294, 0.727, -2.313], [-2.518, 2.907, -2.313], [-3.777, 5.088, -2.313], [-3.777, 0.727, -2.313], [-7.553, 2.907, -2.313], [-1.259, 5.088, -2.313], [-1.259, 0.727, -2.313], [-3.777, 3.634, -1.799], [-5.036, 5.814, -1.799], [-5.036, 1.454, -1.799], [-1.259, 3.634, -1.799], [-2.518, 5.814, -1.799], [-2.518, 1.454, -1.799], [-6.294, 3.634, -1.799], [-7.553, 5.814, -1.799], [-7.553, 1.454, -1.799], [-3.777, 3.634, -0.257], [-5.036, 5.814, -0.257], [-5.036, 1.454, -0.257], [-1.259, 3.634, -0.257], [-2.518, 5.814, -0.257], [-2.518, 1.454, -0.257], [-6.294, 3.634, -0.257], [-7.553, 5.814, -0.257], [-7.553, 1.454, -0.257], [-2.518, 4.361, 0.257], [-3.777, 6.541, 0.257], [-3.777, 2.18, 0.257], [-7.553, 4.361, 0.257], [-1.259, 6.541, 0.257], [-1.259, 2.18, 0.257], [-5.036, 4.361, 0.257], [-6.294, 6.541, 0.257], [-6.294, 2.18, 0.257], [-2.518, 4.361, 1.799], [-3.777, 6.541, 1.799], [-3.777, 2.18, 1.799], [-7.553, 4.361, 1.799], [-1.259, 6.541, 1.799], [-1.259, 2.18, 1.799], [-5.036, 4.361, 1.799], [-6.294, 6.541, 1.799], [-6.294, 2.18, 1.799], [-1.259, 5.088, 2.313], [-1.259, 0.727, 2.313], [-2.518, 2.907, 2.313], [-6.294, 5.088, 2.313], [-6.294, 0.727, 2.313], [-7.553, 2.907, 2.313], [-3.777, 5.088, 2.313], [-3.777, 0.727, 2.313], [-5.036, 2.907, 2.313], [-1.257, 5.091, 3.853], [-1.259, 0.733, 3.856], [-2.514, 2.909, 3.85], [-6.292, 5.092, 3.856], [-6.29, 0.726, 3.854], [-7.548, 2.912, 3.853], [-3.77, 5.094, 3.855], [-3.772, 0.728, 3.854], [-5.031, 2.904, 3.852], [-2.511, 5.822, 4.363], [-6.287, 3.637, 4.366], [-5.032, 5.817, 4.365], [-2.519, 1.46, 4.365], [-1.255, 3.636, 4.357], [-5.031, 1.45, 4.363], [-7.548, 1.454, 4.363], [-3.775, 3.635, 4.36], [-7.553, 5.816, 4.369], [-1.256, 3.639, 5.897], [-2.51, 5.823, 5.906], [-3.775, 3.637, 5.901], [-5.031, 5.816, 5.908], [-6.29, 3.636, 5.912], [-5.03, 1.45, 5.91], [-2.52, 1.463, 5.913], [-7.548, 1.456, 5.912], [-7.556, 5.817, 5.917], [-2.517, 4.364, 6.394], [-6.287, 2.176, 6.419], [-5.03, 4.366, 6.413], [-1.256, 2.187, 6.42], [-2.516, 0.005, 6.414], [-7.552, 4.365, 6.415], [-6.289, 6.535, 6.417], [-3.782, 2.19, 6.429], [-7.551, 0.008, 6.432], [-2.506, 4.37, 7.89], [-6.297, 2.187, 7.934], [-5.034, 4.363, 7.934], [-2.511, -0.006, 7.936], [-1.243, 2.194, 7.949], [-6.289, 6.534, 7.94], [-7.547, 4.358, 7.936], [-3.779, 2.194, 7.966], [-7.552, -0.005, 7.974], [-7.534, 2.918, 8.462], [-3.749, 5.076, 8.461], [-2.518, 2.933, 8.474], [-1.273, 5.071, 8.468], [-6.274, 0.714, 8.497], [-5.052, 2.919, 8.49], [-3.769, 0.727, 8.487], [-1.273, 0.741, 8.492], [-6.293, 5.086, 8.494], [-2.719, 4.267, 10.586], [-2.137, 0.92, 10.713], [-5.883, 3.461, 10.809], [-5.269, 0.328, 10.842], [-0.732, 2.943, 11.567], [-1.356, 6.241, 11.587], [-4.505, 5.508, 11.738], [-3.843, 2.323, 11.769], [-6.595, 5.071, 12.64], [-5.942, 1.808, 12.705], [-1.913, 4.414, 13.058], [-1.281, 1.15, 13.094], [-3.735, 0.593, 13.744], [-4.367, 3.868, 13.764], [-7.487, 3.165, 14.1], [-8.113, 6.427, 14.109], [-2.373, 2.606, 14.75], [-3.0, 5.87, 14.746], [-5.348, 1.943, 15.074], [-5.992, 5.211, 15.054], [-7.445, 1.459, 15.983], [-8.081, 4.724, 15.981], [-2.89, 0.79, 16.308], [-3.518, 4.063, 16.314], [-5.302, 0.24, 17.006], [-5.93, 3.516, 17.004], [-1.524, 2.796, 17.28], [-2.152, 6.072, 17.279], [-3.937, 2.252, 17.975], [-4.566, 5.525, 17.98], [-6.927, 1.589, 18.304], [-7.562, 4.856, 18.303], [-1.461, 1.103, 19.233], [-2.105, 4.371, 19.213], [-4.454, 0.445, 19.544], [-5.082, 3.709, 19.54], [-8.152, 6.427, 20.175], [-7.519, 3.148, 20.182]]}, "structure_relaxed_in_r2scan": {"lattice_angstrom": [[-1.259, 6.541, 0.0], [-7.553, 0.0, 0.0], [-3.249, 2.503, 34.52]], "species": ["Ti", "Ti", "Si", "Si", "Si", "Si", "Si", "Si", "Si", "Si", "Ti", "Ti", "Ti", "Ti", "N", "N", "N", "N", "N", "N", "N", "N", "N", "C", "C", "C", "C", "C", "C", "C", "C", "C", "C", "C", "C", "C", "C", "C", "C", "C", "C", "C", "C", "C", "C", "C", "C", "C", "C", "C", "C", "C", "C", "C", "C", "C", "C", "C", "C", "C", "C", "C", "C", "C", "C", "C", "C", "C", "C", "C", "C", "C", "C", "C", "C", "C", "C", "C", "C", "C", "C", "C", "C", "C", "C", "C", "C", "C", "C", "C", "C", "C", "C", "C", "C", "C", "C", "C", "C", "C", "C", "C", "C", "C", "C", "C", "C", "C", "C", "C", "C", "C", "C", "C", "C", "C", "C", "C", "C", "C", "C", "C", "C", "C", "C", "C", "C", "C", "C", "C", "C", "C", "C", "C", "C", "C", "C", "C", "C", "C", "C", "C", "C", "C", "C", "C", "C", "C", "C", "C", "C", "C", "C", "C", "C", "C", "C", "C", "C", "C", "C", "C", "C", "C", "C", "C", "C", "N", "N", "N", "N", "N", "N", "N", "N", "N", "Ti", "Ti", "Ti", "Ti", "Si", "Si", "Si", "Si", "Si", "Si", "Si", "Si", "Ti", "Ti", "Ti", "Ti", "Si", "Si", "Si", "Si", "Si", "Si", "Si", "Si", "Ti", "Ti", "Ti", "Ti", "Si", "Si", "Si", "Si", "Si", "Si", "Si", "Si", "Ti", "Ti"], "cartesian_positions_angstrom": [[-8.56, 6.436, -13.844], [-7.941, 3.174, -13.839], [-2.861, 2.614, -13.199], [-3.468, 5.892, -13.174], [-5.764, 1.962, -12.846], [-6.372, 5.216, -12.776], [-7.869, 1.474, -11.838], [-8.431, 4.768, -11.779], [-4.098, 4.086, -11.705], [-3.432, 0.812, -11.668], [-6.405, 3.406, -10.94], [-5.808, 0.315, -10.987], [-2.12, 2.844, -10.776], [-2.68, 6.021, -10.71], [-5.038, 2.952, -8.521], [-2.502, 3.403, -8.768], [-7.556, 2.948, -8.523], [-6.317, 5.091, -8.46], [-6.267, 0.752, -8.498], [-1.302, 0.7, -8.458], [-1.205, 5.197, -8.422], [-3.822, 5.204, -8.475], [-3.789, 0.708, -8.419], [-3.712, 3.765, -8.08], [-7.572, 1.49, -8.004], [-2.552, 1.148, -7.861], [-7.54, 5.866, -7.931], [-5.066, 5.861, -7.93], [-6.306, 3.657, -7.96], [-1.324, 3.753, -8.045], [-5.003, 1.487, -7.977], [-2.513, 5.887, -7.912], [-3.753, 3.644, -6.481], [-2.521, 1.391, -6.425], [-7.547, 5.838, -6.405], [-6.296, 3.639, -6.428], [-5.04, 5.82, -6.393], [-7.557, 1.47, -6.45], [-1.282, 3.64, -6.466], [-5.034, 1.477, -6.432], [-2.524, 5.83, -6.391], [-1.276, 2.178, -5.949], [-5.028, 4.361, -5.93], [-6.297, 2.189, -5.92], [-7.562, 4.364, -5.928], [-2.519, 4.366, -5.924], [-3.761, 2.185, -5.946], [-6.294, 6.556, -5.899], [-2.522, -0.013, -5.834], [-7.554, 0.018, -5.905], [-1.261, 2.178, -4.387], [-5.031, 4.356, -4.378], [-6.295, 2.179, -4.372], [-7.552, 0.006, -4.365], [-3.774, 2.184, -4.387], [-7.557, 4.358, -4.378], [-2.517, 4.356, -4.374], [-2.52, -0.016, -4.325], [-5.033, 0.004, -4.365], [-5.035, 2.907, -3.861], [-6.294, 5.084, -3.861], [-6.293, 0.727, -3.852], [-2.516, 2.904, -3.863], [-3.775, 5.077, -3.844], [-3.778, 0.729, -3.85], [-7.556, 2.904, -3.863], [-1.259, 5.087, -3.86], [-1.258, 0.726, -3.85], [-5.036, 2.907, -2.313], [-6.294, 5.088, -2.313], [-6.294, 0.727, -2.313], [-2.518, 2.907, -2.313], [-3.777, 5.088, -2.313], [-3.777, 0.727, -2.313], [-7.553, 2.907, -2.313], [-1.259, 5.088, -2.313], [-1.259, 0.727, -2.313], [-3.777, 3.634, -1.799], [-5.036, 5.814, -1.799], [-5.036, 1.454, -1.799], [-1.259, 3.634, -1.799], [-2.518, 5.814, -1.799], [-2.518, 1.454, -1.799], [-6.294, 3.634, -1.799], [-7.553, 5.814, -1.799], [-7.553, 1.454, -1.799], [-3.777, 3.634, -0.257], [-5.036, 5.814, -0.257], [-5.036, 1.454, -0.257], [-1.259, 3.634, -0.257], [-2.518, 5.814, -0.257], [-2.518, 1.454, -0.257], [-6.294, 3.634, -0.257], [-7.553, 5.814, -0.257], [-7.553, 1.454, -0.257], [-2.518, 4.361, 0.257], [-3.777, 6.541, 0.257], [-3.777, 2.18, 0.257], [-7.553, 4.361, 0.257], [-1.259, 6.541, 0.257], [-1.259, 2.18, 0.257], [-5.036, 4.361, 0.257], [-6.294, 6.541, 0.257], [-6.294, 2.18, 0.257], [-2.518, 4.361, 1.799], [-3.777, 6.541, 1.799], [-3.777, 2.18, 1.799], [-7.553, 4.361, 1.799], [-1.259, 6.541, 1.799], [-1.259, 2.18, 1.799], [-5.036, 4.361, 1.799], [-6.294, 6.541, 1.799], [-6.294, 2.18, 1.799], [-1.259, 5.088, 2.313], [-1.259, 0.727, 2.313], [-2.518, 2.907, 2.313], [-6.294, 5.088, 2.313], [-6.294, 0.727, 2.313], [-7.553, 2.907, 2.313], [-3.777, 5.088, 2.313], [-3.777, 0.727, 2.313], [-5.036, 2.907, 2.313], [-1.264, 5.101, 3.845], [-1.262, 0.727, 3.863], [-2.519, 2.907, 3.852], [-6.298, 5.09, 3.862], [-6.3, 0.73, 3.862], [-7.558, 2.904, 3.851], [-3.78, 5.085, 3.861], [-3.775, 0.727, 3.863], [-5.038, 2.903, 3.854], [-2.524, 5.818, 4.376], [-6.299, 3.628, 4.362], [-5.036, 5.816, 4.377], [-2.518, 1.454, 4.386], [-1.26, 3.652, 4.327], [-5.037, 1.451, 4.373], [-7.56, 1.45, 4.386], [-3.781, 3.626, 4.367], [-7.561, 5.822, 4.377], [-1.259, 3.648, 5.841], [-2.523, 5.811, 5.925], [-3.78, 3.619, 5.907], [-5.03, 5.81, 5.926], [-6.3, 3.618, 5.899], [-5.038, 1.45, 5.922], [-2.5, 1.457, 5.946], [-7.573, 1.448, 5.944], [-7.562, 5.816, 5.93], [-2.515, 4.347, 6.393], [-6.305, 2.158, 6.435], [-5.048, 4.339, 6.404], [-1.258, 2.242, 6.425], [-2.505, -0.004, 6.459], [-7.554, 4.355, 6.398], [-6.294, 6.54, 6.427], [-3.773, 2.166, 6.44], [-7.578, -0.008, 6.478], [-2.528, 4.3, 7.913], [-6.328, 2.16, 7.979], [-5.048, 4.325, 7.932], [-2.466, -0.097, 8.029], [-1.243, 2.476, 7.869], [-6.286, 6.524, 7.962], [-7.535, 4.313, 7.933], [-3.773, 2.156, 7.989], [-7.618, -0.119, 8.072], [-7.556, 2.925, 8.429], [-3.826, 4.999, 8.44], [-2.499, 2.941, 8.46], [-1.232, 4.982, 8.467], [-6.299, 0.691, 8.531], [-5.071, 2.902, 8.488], [-3.777, 0.701, 8.508], [-1.284, 0.317, 8.719], [-6.282, 5.088, 8.453], [-2.549, 4.232, 10.733], [-1.815, 0.87, 10.769], [-5.689, 3.397, 10.993], [-5.128, 0.32, 10.968], [-0.526, 2.909, 11.68], [-1.131, 6.163, 11.719], [-4.349, 5.503, 11.784], [-3.636, 2.231, 11.853], [-6.406, 5.042, 12.783], [-5.751, 1.764, 12.864], [-1.762, 4.367, 13.189], [-1.111, 1.107, 13.202], [-3.584, 0.546, 13.856], [-4.222, 3.826, 13.85], [-7.323, 3.128, 14.242], [-7.949, 6.389, 14.256], [-2.221, 2.56, 14.86], [-2.848, 5.829, 14.853], [-5.193, 1.901, 15.211], [-5.837, 5.169, 15.19], [-7.321, 1.42, 16.108], [-7.948, 4.684, 16.112], [-2.774, 0.746, 16.428], [-3.402, 4.019, 16.429], [-5.196, 0.197, 17.126], [-5.823, 3.472, 17.124], [-1.405, 2.754, 17.412], [-2.033, 6.027, 17.409], [-3.827, 2.207, 18.105], [-4.455, 5.479, 18.107], [-6.834, 1.542, 18.421], [-7.461, 4.805, 18.424], [-1.39, 1.054, 19.343], [-2.033, 4.325, 19.326], [-4.377, 0.396, 19.68], [-5.004, 3.664, 19.676], [-8.085, 6.377, 20.275], [-7.454, 3.096, 20.293]]}}, {"contact_face": "(110)", "contact_strains_percent": [5.9, -6.3], "area_angstrom2": 49.4, "formula": "C171N18Si32Ti19", "electron_barrier_eV": 1.85, "hole_barrier_eV": 3.45, "interface_energy_J_per_m2": 3.89, "rough_electron_barriers_at_the_semiconductors_upper_and_lower_faces_from_the_field_in_its_middle_eV": [2.98, 0.72], "k_mesh": [4, 4, 1], "largest_force_eV_per_angstrom": 0.321, "relaxation_settled": true, "thickest_mixed_layer_angstrom": 0.0, "contact_atoms": 51, "contact_atoms_over_3.6_angstrom_from_the_semiconductors": 42, "structure_from_the_learned_potential": {"lattice_angstrom": [[7.553, 0.0, 0.0], [-3.777, 6.541, 0.0], [2.414, -0.332, 37.646]], "species": ["Si", "Si", "Si", "Si", "Si", "Si", "Si", "Si", "Ti", "Ti", "Ti", "N", "N", "N", "N", "N", "N", "N", "N", "N", "C", "C", "C", "C", "C", "C", "C", "C", "C", "C", "C", "C", "C", "C", "C", "C", "C", "C", "C", "C", "C", "C", "C", "C", "C", "C", "C", "C", "C", "C", "C", "C", "C", "C", "C", "C", "C", "C", "C", "C", "C", "C", "C", "C", "C", "C", "C", "C", "C", "C", "C", "C", "C", "C", "C", "C", "C", "C", "C", "C", "C", "C", "C", "C", "C", "C", "C", "C", "C", "C", "C", "C", "C", "C", "C", "C", "C", "C", "C", "C", "C", "C", "C", "C", "C", "C", "C", "C", "C", "C", "C", "C", "C", "C", "C", "C", "C", "C", "C", "C", "C", "C", "C", "C", "C", "C", "C", "C", "C", "C", "C", "C", "C", "C", "C", "C", "C", "C", "C", "C", "C", "C", "C", "C", "C", "C", "C", "C", "C", "C", "C", "C", "C", "C", "C", "C", "C", "C", "C", "C", "C", "C", "C", "C", "C", "C", "C", "C", "C", "C", "C", "C", "C", "C", "C", "C", "C", "C", "C", "C", "C", "C", "C", "C", "C", "C", "C", "C", "C", "C", "C", "N", "N", "N", "N", "N", "N", "N", "N", "N", "Si", "Si", "Ti", "Ti", "Ti", "Ti", "Si", "Si", "Si", "Si", "Si", "Si", "Ti", "Ti", "Ti", "Ti", "Si", "Si", "Si", "Si", "Si", "Si", "Si", "Si", "Ti", "Ti", "Ti", "Ti", "Si", "Si", "Si", "Si", "Si", "Si", "Si", "Si", "Ti", "Ti", "Ti", "Ti"], "cartesian_positions_angstrom": [[0.768, 4.648, -15.174], [6.441, 1.386, -15.174], [-2.244, 4.211, -14.49], [3.523, 0.881, -14.413], [1.268, 0.117, -13.987], [3.059, 3.215, -13.986], [0.231, 2.783, -13.61], [1.996, 6.124, -13.591], [-0.465, 5.238, -12.949], [5.31, 2.153, -12.951], [3.94, 5.002, -12.457], [6.274, 2.175, -10.546], [-0.01, 4.379, -10.551], [3.8, 2.184, -10.52], [-1.242, 6.53, -10.526], [1.263, 2.174, -10.525], [3.774, 6.518, -10.514], [2.536, 4.376, -10.519], [5.02, 0.011, -10.497], [-2.531, 4.378, -10.487], [0.009, 2.905, -10.033], [2.518, 2.902, -10.011], [1.27, 0.726, -10.009], [1.251, 5.113, -9.996], [6.273, 0.72, -10.002], [3.781, 0.731, -9.974], [5.034, 2.907, -9.97], [-1.248, 5.107, -9.972], [3.771, 5.092, -9.936], [-0.005, 2.91, -8.488], [2.522, 2.906, -8.477], [1.265, 0.726, -8.472], [1.262, 5.084, -8.464], [6.295, 0.729, -8.472], [3.779, 0.722, -8.454], [5.042, 2.908, -8.452], [-1.257, 5.089, -8.456], [3.777, 5.085, -8.441], [1.259, 3.631, -7.963], [0.001, 1.454, -7.968], [2.522, 1.454, -7.958], [-1.253, 3.636, -7.948], [0.004, 5.809, -7.95], [5.038, 1.454, -7.947], [2.519, 5.817, -7.946], [-2.518, 5.817, -7.942], [3.777, 3.629, -7.944], [0.01, 1.453, -6.418], [1.267, 3.633, -6.416], [2.518, 1.448, -6.414], [-2.511, 5.821, -6.404], [0.009, 5.81, -6.411], [-1.259, 3.633, -6.407], [5.041, 1.449, -6.406], [2.515, 5.81, -6.408], [3.782, 3.627, -6.407], [2.525, 4.358, -5.899], [-1.25, 2.176, -5.903], [5.036, 4.365, -5.901], [2.528, -0.003, -5.898], [5.04, -0.003, -5.898], [1.264, 2.182, -5.903], [-3.779, 6.54, -5.904], [3.778, 2.174, -5.898], [0.006, 4.355, -5.901], [5.042, 4.359, -4.362], [5.04, -0.003, -4.358], [2.522, 4.359, -4.357], [2.524, -0.002, -4.358], [1.263, 2.178, -4.358], [-1.254, 2.181, -4.361], [0.007, -0.002, -4.364], [-0.002, 4.361, -4.361], [3.78, 2.175, -4.356], [5.04, 2.905, -3.847], [3.782, 5.088, -3.853], [6.303, 0.724, -3.851], [0.006, 2.909, -3.851], [-1.256, 5.088, -3.846], [1.264, 0.723, -3.852], [2.519, 2.906, -3.851], [1.261, 5.082, -3.85], [3.781, 0.722, -3.845], [5.036, 2.907, -2.313], [3.777, 5.088, -2.313], [6.294, 0.727, -2.313], [0.0, 2.907, -2.313], [-1.259, 5.088, -2.313], [1.259, 0.727, -2.313], [2.518, 2.907, -2.313], [1.259, 5.088, -2.313], [3.777, 0.727, -2.313], [-1.259, 3.634, -1.799], [-2.518, 5.814, -1.799], [0.0, 1.454, -1.799], [1.259, 3.634, -1.799], [0.0, 5.814, -1.799], [2.518, 1.454, -1.799], [3.777, 3.634, -1.799], [2.518, 5.814, -1.799], [5.036, 1.454, -1.799], [-1.259, 3.634, -0.257], [-2.518, 5.814, -0.257], [0.0, 1.454, -0.257], [1.259, 3.634, -0.257], [0.0, 5.814, -0.257], [2.518, 1.454, -0.257], [3.777, 3.634, -0.257], [2.518, 5.814, -0.257], [5.036, 1.454, -0.257], [0.0, 4.361, 0.257], [-1.259, 6.541, 0.257], [1.259, 2.18, 0.257], [2.518, 4.361, 0.257], [1.259, 6.541, 0.257], [3.777, 2.18, 0.257], [5.036, 4.361, 0.257], [0.0, 0.0, 0.257], [-1.259, 2.18, 0.257], [0.0, 4.361, 1.799], [-1.259, 6.541, 1.799], [1.259, 2.18, 1.799], [2.518, 4.361, 1.799], [1.259, 6.541, 1.799], [3.777, 2.18, 1.799], [5.036, 4.361, 1.799], [0.0, 0.0, 1.799], [-1.259, 2.18, 1.799], [1.259, 5.088, 2.313], [3.777, 0.727, 2.313], [2.518, 2.907, 2.313], [3.777, 5.088, 2.313], [6.294, 0.727, 2.313], [5.036, 2.907, 2.313], [-1.259, 5.088, 2.313], [1.259, 0.727, 2.313], [0.0, 2.907, 2.313], [1.263, 5.081, 3.851], [3.772, 0.727, 3.847], [2.518, 2.912, 3.852], [3.778, 5.093, 3.849], [6.294, 0.725, 3.849], [5.032, 2.91, 3.85], [-1.258, 5.085, 3.848], [1.254, 0.721, 3.85], [0.002, 2.898, 3.855], [5.032, 1.452, 4.348], [2.507, 1.454, 4.356], [0.002, 5.813, 4.361], [1.26, 3.629, 4.372], [3.778, 3.651, 4.371], [2.52, 5.813, 4.37], [-1.26, 3.63, 4.364], [-0.0, 1.443, 4.371], [-2.513, 5.809, 4.376], [5.022, 1.453, 5.879], [0.0, 5.818, 5.894], [2.507, 1.453, 5.892], [-1.262, 3.62, 5.904], [-0.001, 1.442, 5.912], [2.518, 5.808, 5.916], [1.262, 3.629, 5.918], [3.78, 3.649, 5.922], [-2.51, 5.807, 5.93], [3.75, 2.198, 6.38], [-0.008, 4.358, 6.392], [1.26, 6.543, 6.408], [6.28, 2.154, 6.402], [2.526, 0.008, 6.425], [1.255, 2.172, 6.433], [-3.771, 6.528, 6.439], [2.515, 4.36, 6.459], [-2.492, 4.358, 6.459], [3.744, 2.212, 7.872], [-0.006, 4.357, 7.897], [5.042, 0.004, 7.93], [6.272, 2.146, 7.92], [-3.758, 6.514, 7.987], [2.545, 0.019, 7.969], [1.241, 2.166, 7.988], [2.499, 4.365, 8.042], [-2.496, 4.359, 8.06], [3.82, 0.806, 8.399], [4.995, 2.862, 8.429], [-0.048, 2.886, 8.425], [1.201, 5.094, 8.457], [6.316, 0.677, 8.476], [1.269, 0.697, 8.526], [-1.159, 5.129, 8.53], [3.797, 5.076, 8.562], [2.466, 2.911, 8.56], [4.017, 1.179, 9.792], [-0.154, 2.899, 9.825], [4.717, 2.474, 9.837], [0.783, 5.11, 9.88], [1.311, 0.6, 9.934], [6.318, 0.596, 9.965], [3.885, 4.996, 9.986], [-0.672, 5.332, 9.953], [2.371, 2.986, 10.044], [6.206, 2.169, 10.706], [1.346, 6.341, 10.993], [2.747, 0.576, 11.131], [0.974, 3.435, 11.16], [3.812, 3.698, 11.269], [-3.655, 6.501, 11.307], [-2.076, 5.189, 12.914], [3.985, 1.74, 13.086], [6.623, 1.775, 12.937], [2.119, 5.204, 13.059], [1.469, 1.075, 13.335], [0.362, 3.679, 13.977], [5.409, 3.195, 14.589], [-0.293, 6.194, 14.499], [-3.415, 5.923, 15.083], [2.383, 2.601, 15.2], [1.71, 5.112, 15.689], [-0.167, 1.906, 15.71], [4.422, 1.422, 16.318], [-1.304, 4.753, 16.366], [2.178, 0.541, 16.708], [4.049, 3.833, 16.721], [1.083, 3.346, 17.387], [6.727, 0.082, 17.35], [-1.42, 2.637, 17.896], [0.462, 5.879, 17.897], [-2.61, 5.494, 18.569], [3.061, 2.212, 18.562], [2.454, 4.755, 19.076], [0.554, 1.47, 19.078], [5.126, 1.019, 19.714], [-0.534, 4.288, 19.743], [2.92, 0.105, 20.115], [4.815, 3.388, 20.111], [1.793, 2.944, 20.766], [3.692, 6.208, 20.778], [-0.703, 2.176, 21.306], [1.21, 5.489, 21.307], [-1.852, 5.047, 21.959], [3.822, 1.776, 21.902]]}, "structure_relaxed_in_r2scan": {"lattice_angstrom": [[7.553, 0.0, 0.0], [-3.777, 6.541, 0.0], [2.317, -0.334, 37.983]], "species": ["Si", "Si", "Si", "Si", "Si", "Si", "Si", "Si", "Ti", "Ti", "Ti", "N", "N", "N", "N", "N", "N", "N", "N", "N", "C", "C", "C", "C", "C", "C", "C", "C", "C", "C", "C", "C", "C", "C", "C", "C", "C", "C", "C", "C", "C", "C", "C", "C", "C", "C", "C", "C", "C", "C", "C", "C", "C", "C", "C", "C", "C", "C", "C", "C", "C", "C", "C", "C", "C", "C", "C", "C", "C", "C", "C", "C", "C", "C", "C", "C", "C", "C", "C", "C", "C", "C", "C", "C", "C", "C", "C", "C", "C", "C", "C", "C", "C", "C", "C", "C", "C", "C", "C", "C", "C", "C", "C", "C", "C", "C", "C", "C", "C", "C", "C", "C", "C", "C", "C", "C", "C", "C", "C", "C", "C", "C", "C", "C", "C", "C", "C", "C", "C", "C", "C", "C", "C", "C", "C", "C", "C", "C", "C", "C", "C", "C", "C", "C", "C", "C", "C", "C", "C", "C", "C", "C", "C", "C", "C", "C", "C", "C", "C", "C", "C", "C", "C", "C", "C", "C", "C", "C", "C", "C", "C", "C", "C", "C", "C", "C", "C", "C", "C", "C", "C", "C", "C", "C", "C", "C", "C", "C", "C", "C", "C", "N", "N", "N", "N", "N", "N", "N", "N", "N", "Si", "Si", "Ti", "Ti", "Ti", "Ti", "Si", "Si", "Si", "Si", "Si", "Si", "Ti", "Ti", "Ti", "Ti", "Si", "Si", "Si", "Si", "Si", "Si", "Si", "Si", "Ti", "Ti", "Ti", "Ti", "Si", "Si", "Si", "Si", "Si", "Si", "Si", "Si", "Ti", "Ti", "Ti", "Ti"], "cartesian_positions_angstrom": [[0.82, 4.596, -15.486], [6.495, 1.348, -15.486], [-2.213, 4.182, -14.829], [3.477, 0.892, -14.759], [1.262, 0.082, -14.308], [3.088, 3.218, -14.316], [0.2, 2.788, -13.895], [2.068, 6.072, -13.885], [-0.428, 5.26, -13.4], [5.3, 2.094, -13.397], [4.045, 4.931, -12.741], [6.29, 2.171, -10.554], [0.006, 4.369, -10.556], [3.793, 2.171, -10.535], [-1.242, 6.535, -10.536], [1.274, 2.173, -10.532], [3.785, 6.514, -10.538], [2.542, 4.367, -10.539], [5.036, 0.001, -10.514], [-2.53, 4.371, -10.54], [0.012, 2.9, -10.042], [2.518, 2.888, -10.029], [1.275, 0.74, -10.027], [1.261, 5.098, -10.029], [6.29, 0.717, -10.031], [3.778, 0.727, -10.012], [5.032, 2.896, -10.018], [-1.244, 5.101, -10.018], [3.769, 5.09, -9.986], [0.005, 2.909, -8.494], [2.523, 2.903, -8.49], [1.26, 0.727, -8.487], [1.264, 5.085, -8.487], [6.297, 0.718, -8.488], [3.784, 0.724, -8.479], [5.035, 2.912, -8.482], [-1.26, 5.082, -8.483], [3.781, 5.085, -8.469], [1.265, 3.635, -7.977], [-0.004, 1.453, -7.982], [2.521, 1.45, -7.975], [-1.254, 3.629, -7.971], [0.002, 5.81, -7.972], [5.042, 1.455, -7.97], [2.521, 5.809, -7.962], [-2.515, 5.818, -7.965], [3.773, 3.632, -7.961], [0.002, 1.453, -6.434], [1.26, 3.631, -6.43], [2.519, 1.452, -6.432], [-2.513, 5.816, -6.422], [0.003, 5.811, -6.428], [-1.256, 3.634, -6.424], [5.039, 1.449, -6.426], [2.516, 5.815, -6.421], [3.78, 3.628, -6.42], [2.518, 4.359, -5.914], [-1.256, 2.178, -5.916], [5.037, 4.361, -5.908], [2.523, 0.001, -5.911], [5.035, -0.002, -5.908], [1.261, 2.178, -5.918], [-3.776, 6.542, -5.914], [3.778, 2.173, -5.909], [0.004, 4.359, -5.911], [5.038, 4.358, -4.366], [5.039, -0.002, -4.366], [2.52, 4.359, -4.371], [2.521, -0.002, -4.369], [1.26, 2.179, -4.374], [-1.257, 2.179, -4.372], [0.003, -0.001, -4.372], [0.001, 4.36, -4.368], [3.779, 2.178, -4.367], [5.038, 2.904, -3.853], [3.778, 5.088, -3.855], [6.298, 0.726, -3.855], [0.002, 2.906, -3.856], [-1.257, 5.087, -3.853], [1.261, 0.726, -3.856], [2.518, 2.906, -3.855], [1.261, 5.085, -3.855], [3.779, 0.724, -3.853], [5.036, 2.907, -2.313], [3.777, 5.088, -2.313], [6.294, 0.727, -2.313], [0.0, 2.907, -2.313], [-1.259, 5.088, -2.313], [1.259, 0.727, -2.313], [2.518, 2.907, -2.313], [1.259, 5.088, -2.313], [3.777, 0.727, -2.313], [-1.259, 3.634, -1.799], [-2.518, 5.814, -1.799], [0.0, 1.454, -1.799], [1.259, 3.634, -1.799], [0.0, 5.814, -1.799], [2.518, 1.454, -1.799], [3.777, 3.634, -1.799], [2.518, 5.814, -1.799], [5.036, 1.454, -1.799], [-1.259, 3.634, -0.257], [-2.518, 5.814, -0.257], [0.0, 1.454, -0.257], [1.259, 3.634, -0.257], [0.0, 5.814, -0.257], [2.518, 1.454, -0.257], [3.777, 3.634, -0.257], [2.518, 5.814, -0.257], [5.036, 1.454, -0.257], [0.0, 4.361, 0.257], [-1.259, 6.541, 0.257], [1.259, 2.18, 0.257], [2.518, 4.361, 0.257], [1.259, 6.541, 0.257], [3.777, 2.18, 0.257], [5.036, 4.361, 0.257], [0.0, 0.0, 0.257], [-1.259, 2.18, 0.257], [0.0, 4.361, 1.799], [-1.259, 6.541, 1.799], [1.259, 2.18, 1.799], [2.518, 4.361, 1.799], [1.259, 6.541, 1.799], [3.777, 2.18, 1.799], [5.036, 4.361, 1.799], [0.0, 0.0, 1.799], [-1.259, 2.18, 1.799], [1.259, 5.088, 2.313], [3.777, 0.727, 2.313], [2.518, 2.907, 2.313], [3.777, 5.088, 2.313], [6.294, 0.727, 2.313], [5.036, 2.907, 2.313], [-1.259, 5.088, 2.313], [1.259, 0.727, 2.313], [0.0, 2.907, 2.313], [1.262, 5.084, 3.855], [3.773, 0.726, 3.849], [2.518, 2.912, 3.855], [3.778, 5.09, 3.853], [6.294, 0.724, 3.854], [5.034, 2.91, 3.852], [-1.259, 5.083, 3.853], [1.255, 0.723, 3.856], [-0.0, 2.901, 3.858], [5.032, 1.454, 4.357], [2.51, 1.455, 4.359], [-0.0, 5.814, 4.363], [1.26, 3.63, 4.374], [3.778, 3.647, 4.372], [2.522, 5.812, 4.373], [-1.261, 3.63, 4.37], [-0.0, 1.447, 4.375], [-2.514, 5.809, 4.373], [5.023, 1.451, 5.889], [-0.001, 5.819, 5.897], [2.51, 1.456, 5.895], [-1.264, 3.626, 5.911], [0.002, 1.441, 5.92], [2.522, 5.808, 5.917], [1.262, 3.63, 5.919], [3.778, 3.649, 5.921], [-2.509, 5.81, 5.928], [3.754, 2.2, 6.39], [-0.005, 4.36, 6.393], [1.264, 6.538, 6.408], [6.283, 2.159, 6.406], [2.524, 0.011, 6.429], [1.259, 2.173, 6.438], [-3.767, 6.526, 6.444], [2.515, 4.364, 6.456], [-2.5, 4.36, 6.464], [3.746, 2.212, 7.888], [-0.008, 4.356, 7.897], [5.039, -0.002, 7.934], [6.278, 2.148, 7.932], [-3.759, 6.515, 7.993], [2.543, 0.024, 7.978], [1.24, 2.172, 7.997], [2.499, 4.365, 8.034], [-2.49, 4.35, 8.069], [3.819, 0.806, 8.42], [4.998, 2.851, 8.452], [-0.045, 2.895, 8.439], [1.199, 5.088, 8.458], [6.311, 0.678, 8.479], [1.271, 0.702, 8.54], [-1.158, 5.128, 8.533], [3.797, 5.066, 8.567], [2.467, 2.925, 8.555], [4.009, 1.159, 9.809], [-0.146, 2.902, 9.834], [4.72, 2.46, 9.859], [0.79, 5.098, 9.887], [1.314, 0.608, 9.959], [6.332, 0.594, 9.954], [3.892, 4.982, 9.984], [-0.676, 5.324, 9.941], [2.378, 3.007, 10.022], [6.235, 2.162, 10.742], [1.326, 6.398, 10.956], [2.75, 0.45, 11.185], [1.02, 3.393, 11.174], [3.829, 3.691, 11.282], [-3.623, 6.459, 11.293], [-2.076, 5.101, 12.913], [3.945, 1.672, 13.08], [6.564, 1.699, 12.948], [2.045, 5.245, 13.11], [1.44, 1.022, 13.314], [0.309, 3.638, 13.955], [5.36, 3.113, 14.602], [-0.362, 6.133, 14.484], [-3.446, 5.871, 15.061], [2.337, 2.559, 15.18], [1.668, 5.074, 15.668], [-0.211, 1.84, 15.705], [4.383, 1.359, 16.302], [-1.346, 4.693, 16.362], [2.143, 0.493, 16.706], [4.011, 3.77, 16.711], [1.058, 3.292, 17.365], [6.698, 0.016, 17.32], [-1.465, 2.582, 17.884], [0.416, 5.828, 17.883], [-2.665, 5.442, 18.581], [3.022, 2.164, 18.566], [2.389, 4.706, 19.096], [0.496, 1.43, 19.096], [5.078, 0.97, 19.725], [-0.592, 4.244, 19.726], [2.876, 0.066, 20.132], [4.769, 3.339, 20.133], [1.762, 2.892, 20.769], [3.65, 6.161, 20.767], [-0.737, 2.147, 21.31], [1.154, 5.42, 21.309], [-1.9, 5.006, 21.955], [3.768, 1.732, 21.952]]}}], "notes_on_the_results": {"notes": ["the relaxation of cells 1 and 2 stopped before it had settled, so those values aren't a fully relaxed interface's", "the search could add or remove atoms at the chemical potentials given, as if from a reservoir, and the interface energy includes what that gained; had the two crystals been their only source, with pure elements left over, the same cells would give 4.67 J/m², or less if those elements reacted in turn"]}, "run_times": ["structure search with the learned potential PET-MAD, 4 runs (214 to 241 atoms): 1,905 to 2,606 s each on 16 vCPUs (AMD EPYC).", "r²SCAN relaxation in our DFT code, 3 runs (214 to 241 atoms): 499 to 808 s each on 16 vCPUs (AMD EPYC).", "r²SCAN single point in our DFT code, 3 runs (214 to 241 atoms): 401 to 1,470 s each on 16 vCPUs (AMD EPYC, Intel Xeon)."]}